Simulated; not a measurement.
{"formula": "TiAgSn", "space_group": "P6_3/mmc", "property": "optical response and colour of a metal", "method": {"name": "r²SCAN", "program": "dft", "known_error": "In our tests on 21 metals, its reflectance near 633 nm missed the measured one by 4 percentage points in the median, but by 19 to 28 in copper, TiN and AuAl₂, and in an earlier test by 38 in VN."}, "notes": ["The spectrum is that of independent particles, without local fields or spin–orbit coupling. The free electrons' damping isn't calculated, but taken as 0.1 eV. The transitions between bands are smeared by 0.1 eV, and their lifetimes, which would smooth peaks and dips, are left out.", "A reflectance is a flat surface's at normal incidence, and the colour is that of its mirror reflection in daylight. They and ε are means over polarisations. The film is free-standing and has that mean ε, and the sunlight is AM1.5G. The sphere is far smaller than the wavelength, and a value for a range is a mean over photon energy. The dip is the lowest clear local minimum from 390 to 750 nm, and its place is only rough.", "The lowest plasmon is taken as the first energy at which ε₁ rises through zero with an ε₂ under 2, or under 5 if that zero is sharp. The strongest peak of energy loss can lie far higher. Over 8 eV ε₁ often grazes zero, so the plasmon can be many eV wide, and another zero could have counted. Its energy hasn't been tested against measurement."], "caution": "Some of these results are doubtful; see the notes after them.", "structure": {"cell": {"a": 4.652, "c": 6.097}, "sites": [["Ti", "2a", 0, 0, 0], ["Ag", "2c", "1/3", "2/3", 0.25], ["Sn", "2d", "1/3", "2/3", 0.75]], "relaxed_in": "r²SCAN", "starting_structure": "a guess, made by putting other elements into a known structure and scaling its cell"}, "values": {"unscreened_plasma_energy_of_free_electrons_eV": 2.04, "polarisation_of_plasmon_and_onset": "along c", "lowest_plasmon_eV": 13.79, "interband_onset_eV": null, "reflectance_percent": {"450 nm": 46, "550 nm": 46, "633 nm": 48, "650 nm": 48}, "permittivity_at_633_nm": {"ε1": 4.4, "ε2": 17}, "dip_in_reflectance": {"wavelength_nm": 500, "reflectance_percent": 45}, "interband_ε2": {"0.5 eV": 36, "0.75 eV": 38, "1 eV": 38, "1.25 eV": 31, "1.5 eV": 24, "2 eV": 17, "3 eV": 19, "5 eV": 10}, "colour_CIELAB": {"L*": 74, "a*": 2, "b*": 0, "C*": 2}, "sunlight_absorbed_by_an_opaque_piece_percent": 47, "daylight_through_a_10_nm_film_percent": 27, "width_of_hyperbolic_range_eV": null, "absorption_of_a_small_sphere_in_water_um2_per_um3": {"400 to 700 nm": 12, "700 to 1350 nm": 4.9}, "mean_interband_ε2_from_800_to_2500_nm": 34}, "ground_state": {"method": "r²SCAN", "program": "dft", "energy_above_hull_meV_per_atom": 169, "magnetic_order": "antiferromagnetic"}, "notes_on_the_results": {"notes": ["The free electrons' plasma energy is 2.04 eV (1.3 across c and 3.0 along c). The plasmon is given for light polarised along c, where the crystal conducts best. That polarisation's ε₁ first rises through zero at 0.51 eV, but with an ε₂ of 40 that is too damped to count as a plasmon. The lowest zero that is sharp, or has little loss, is the plasmon at 13.79 eV.", "Up to 8 eV, the mean ε₂ of the transitions between bands has a local peak of 19 at 3.2 eV. For light polarised along c, the ε₂ of the transitions between bands is already over 1 at 0.3 eV, the lowest energy that is looked at, so no onset is given. A clear window, in which it stays under 1 just above the plasmon, is looked for only where the plasmon lies under 5 eV.", "At 633 nm, depending on the polarisation, it reflects 47% across c and 49% along c, a contrast of 2 points.", "The absorption of a small sphere of it in water has no strong, clear peak between 0.5 and 5 eV, but rises to 51 μm² per μm³ by 5 eV. The sphere's plasmon needs ε₁ near −3.5 and a small ε₂.", "From 3.24 eV to 4.26 eV, ε₁ is negative for one polarisation and positive for another, and that is the widest of several such stretches. But to count as hyperbolic it has to be larger in size than ε₂ in both, and no such range is 0.05 eV wide. Within that stretch it comes nearest at 3.84 eV, where ε is −4.4 + 14i across c and 4.8 + 15i along c.", "r²SCAN puts the filled d bands of Ag too high, so any transitions from them begin too low, in a true metal by some tenths of an eV. These are the figures of the magnetic order that is given, and can change much with that order. The plasma energy and colour can be far off if the moments are false. Its magnetic order, with its orbitals, has less symmetry than the structure, and so adds to any difference between polarisations. Domains, or warmth, would average that part out.", "The order of its spins splits polarisations that the structure makes alike, so its contrast between polarisations and any hyperbolic range may owe something to that order, and aren't given as values.", "The remaining notes are on the crystal's structure and ground state.", "The crystal's relaxation began in space group P6_3mc with 6 atoms in the primitive cell, and ended within 0.03 Å of the higher symmetry of space group P6_3/mmc.", "Only some starts reach its moments, and DFT often gives such a metal moments that the real one lacks, so this one's may not be real.", "In its magnetic order, a distortion shifts atoms by up to 0.01 Å, which is averaged out in the structure that is given."]}, "run_times": {"this_property": ["r²SCAN single point with independent-particle optics (12 atoms, 378 k-points, 189-point k-mesh for the optics, 179 bands, k·p interpolation between the k-points, spin-polarised): 2.1 min on 16 vCPUs (AMD EPYC)."]}}